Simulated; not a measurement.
{"formula": "Ti8Zn2C3N3", "space_group": "P-3m1", "property": "orbital make-up of the electronic states", "method": {"name": "r²SCAN, with Löwdin's projections of the states", "program": "our DFT code", "known_error": "In our tests on 61 crystals, our DFT code and VASP agreed within 0.05 eV on a centre and 1 point on a share nine times in ten, but another choice of orbitals often changes a share by 10 to 60% of itself, and typically moves a centre by 0.1 eV, or by 0.3 for an early metal's d and 0.7 for a metal's p."}, "notes": ["Our DFT code projects the states on free atoms' orbitals, made orthogonal by Löwdin's method, and our own script averages over energy, so counts and shares are approximate.", "A shell's centre is the mean energy of the middle 80% of its filled states, over all its element's atoms, and its marks are the means around their 10% and 90% points. Its count includes its share of the bonds, so a formally empty shell has one too.", "What a shell has below the lowest energy that is counted, as in the 2s bands of N, O and F, is left out, so its count can be short.", "In our tests against measurement (in arXiv:1505.05245 and arXiv:2007.11150), r²SCAN put the d states of Zn and Cd 1.6 to 3.2 eV too high.", "Energies are from the Fermi level, and states are counted down to −12 eV, or −17 for Zn 3d. A shell may have gaps between its marks, so its centre is a mean and needn't be a level. Weight in a distant band can pull a mark far out, and the centre too.", "Densities of states are of both spins, and are converged to about 5%, except beside narrow peaks and in dips. Those at the Fermi level are averaged over about 0.1 eV, so beside a steep edge they take in its tail.", "The rest of the states lies in shells that aren't named, such as most elements' outer s, or in no orbital, as between the atoms. Most metals' empty p shells aren't projected on, so their neighbours' counts and shares take in part of that weight."], "structure": {"cell": {"a": 3.035, "c": 23.234}, "sites": [["Ti", "2c", 0, 0, 0.1564], ["Ti", "2c", 0, 0, 0.3475], ["Ti", "2d", "1/3", "2/3", 0.0521], ["Ti", "2d", "1/3", "2/3", 0.4468], ["Zn", "2d", "1/3", "2/3", 0.253], ["C", "1a", 0, 0, 0], ["C", "2d", "1/3", "2/3", 0.8896], ["N", "1b", 0, 0, 0.5], ["N", "2d", "1/3", "2/3", 0.6052]], "relaxed_in": "r²SCAN", "starting_structure": "a calculated one from the Open Quantum Materials Database"}, "values": {"filled_shells": {"Ti 3d": {"electrons_per_atom": 2.7, "centre_eV": -2.91, "lower_mark_eV": -6.8, "upper_mark_eV": -0.5}, "Zn 3d": {"electrons_per_atom": 9.9, "centre_eV": -6.91, "lower_mark_eV": -7.2, "upper_mark_eV": -6.7}, "C 2p": {"electrons_per_atom": 3.4, "centre_eV": -3.37, "lower_mark_eV": -5.0, "upper_mark_eV": -2.0}, "N 2p": {"electrons_per_atom": 4.2, "centre_eV": -5.46, "lower_mark_eV": -6.9, "upper_mark_eV": -3.9}}, "states_at_the_fermi_level_per_eV_per_atom": 0.37, "mean_states_per_eV_per_atom_in_ranges_from_the_fermi_level": {"−1.5 to 0 eV": 0.43, "−0.3 to 0 eV": 0.34, "0 to 0.3 eV": 0.44, "0 to 1.5 eV": 0.48}, "shares_at_the_fermi_level_percent": {"Ti 3d": 81, "N 2p": 3, "C 2p": 3, "Zn 3d": 1, "the rest": 12}, "states_at_the_fermi_level_per_eV_per_atom_of_its_element": {"Ti 3d": 0.6, "Zn 3d": 0.022, "C 2p": 0.052, "N 2p": 0.069}}, "ground_state": {"method": "r²SCAN", "program": "our DFT code", "energy_above_hull_meV_per_atom": 62, "magnetic_order": "none"}, "notes_on_the_results": {"notes": ["Within 1.5 eV of the Fermi level the density of states, per eV and atom and averaged over about 0.1 eV, is highest (0.74) at +1.15 eV. Within 1.5 eV of the Fermi level it is lowest (0.17) at the lower end of that range."]}, "run_times": {"this_property": ["Our DFT code, r²SCAN single point with density of states (16 atoms, 507 k-points, 1,875-point k-mesh for the density of states): 73 s on 16 vCPUs (Intel Xeon)."]}}